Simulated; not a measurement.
{"property": "adsorption energy", "adsorbate": "XeF2", "adsorbate_name": "xenon difluoride", "adsorbate_formula": "F2Xe", "surface": "bare rutile SnO₂(110)", "series": ["Adsorption of fluorinating gases on bare rutile SnO₂(110), changing the gas", "Adsorption of XeF2 on bare oxides, changing the oxide", "Adsorption of XeF2 on rutile SnO₂(110), changing how the surface is ended"], "definition": "The energy of the slab with one adsorbate, less those of the relaxed clean slab and the free adsorbate, so that a negative one means binding. It has no zero-point, thermal or spin–orbit term.", "method": "Plane-wave PAW DFT, with a dipole correction and Gaussian smearing of 0.01 eV, extrapolated to none. r²SCAN+rVV10 relaxed the slabs at a cutoff of 570 eV with the Γ point. rev-vdW-DF2, RPBE-D3, HSE06-D3 and ωB97M-V are self-consistent single points on those structures, at 510 eV (570 for ωB97M-V). D3 is the dftd3 library's, with zero damping for RPBE and Becke–Johnson damping for HSE06. The free adsorbate is in a box, at Γ. The DFT code's cutoffs are the middle of a smooth edge, and its single points have its search for lower electronic states. The slab's runs have no spin, and that with the adsorbate was tested for a magnetic state.", "slab": "The slab was cut from the bulk crystal, with 4 trilayers, of which the lowest 2 are held. Its back is bare and relaxed. Its cell has 96 O and 48 Sn, and one adsorbate on one side, which is 0.78 per nm².", "search": "The learned potential PET-MAD with D3 proposed poses from 80 starts and 24 further moves, and a second search proposed other sites for a product. DFT took a few steps in 12 trials, and went on to relax 5. The search was for the whole molecule, and didn't look for its reactions, whose products may lie much lower. Starts were put in contact, so a barrier may lie between the gas and a structure here.", "known_errors": "Against 25 measured energies of small molecules on bare MgO, TiO₂ and ZnO, r²SCAN+rVV10 passed our check. It missed them by 0.12 eV on average (20% of their mean), always binding too strongly, and changes between like cases by 0.08 eV (23%). The other methods' errors in the energies were 9% in rev-vdW-DF2, 17% in RPBE-D3, 24% in HSE06-D3 and 19% in ωB97M-V. None of those adsorbates had F or Xe, so this case counts as unchecked. In 76 adsorptions of molecules on silicon and, less often, its oxide and nitride, mostly weak ones, the mean differences from our values corrected to CCSD(T) were 8% (0.05 eV) for r²SCAN+rVV10, 10% for rev-vdW-DF2, 12% for ωB97M-V, 15% for RPBE-D3 and 17% for HSE06-D3. In 70 random cases, two searches that were at least as thorough as this one differed by over 0.05 eV in five (by up to 1.2 eV, or about 50%), and in a sixth only one of them found a minimum with the molecule whole. So a lower structure is missed in a few per cent or more. In 25 cases, 1.3 to 2 times the area moved the energy by 0.02 eV on average (1%), and 0.19 at most. In 27 cases on nine crystalline faces, a slab half as thick again moved it by 0.01 eV on average (1%) and 0.08 at most, but on rutile TiO₂(110) the thickness moved it by up to 0.3 eV (12%).", "notes": ["Binding on this face changes with the number of layers. On the bare slab, split water is bound about 0.1 eV (6%) more weakly than with five or six."], "adsorption_energy_eV": {"r²SCAN+rVV10": -1.27, "rev-vdW-DF2": -0.98, "RPBE-D3": -0.82, "HSE06-D3": -1.2, "ωB97M-V": -1.38}, "agreement": "The 5 functionals agree on the sign. They span 0.56 eV, or 44% of r²SCAN+rVV10's value.", "lower_product_from_another_start": {"about": "So in r²SCAN+rVV10 the whole adsorbate is at best metastable. The barrier to this wasn't calculated and may be high, and other products may lie lower.", "binding": "It is split into FXe (bonded to the surface's O) and F (bonded to the surface's Sn). Within the adsorbate 1 Xe–F bond opened.", "energy_from_the_same_zero_eV": {"r²SCAN+rVV10": -2.24, "rev-vdW-DF2": -1.85, "RPBE-D3": -1.7, "HSE06-D3": -2.22, "ωB97M-V": -2.3}}, "log10_of_the_desorption_rate_per_s": {"about": "Only an estimate, which takes the binding energy for the barrier. Its prefactor of 1e16 per second is assumed, and could be off by two or three powers of ten. Each 0.1 eV of error in the energy is about another, and r²SCAN+rVV10 mostly binds too strongly, so the true rate is probably higher, and may lie outside the range. A reaction may come first.", "150 °C": {"r²SCAN+rVV10": 1, "range_over_the_functionals": [0, 6]}, "300 °C": {"r²SCAN+rVV10": 5, "range_over_the_functionals": [4, 9]}}, "in_r²SCAN+rVV10": {"geometry": {"about": "A bond here is a distance within 0.4 Å of the sum of two covalent radii, or 0.3 Å with H.", "binding": "1 of its F is bonded to 1 Sn of the surface.", "bonds_to_the_surface": {"adsorbate F (which had bonds to 1 Xe) to surface Sn (which had bonds to 5 O)": {"ang": [2.14], "bond_index_ICOBI": [0.29]}}, "height_of_its_lowest_F_over_the_outermost_O_ang": 0.67, "its_most_changed_bonds_free_and_adsorbed_ang": {"Xe–F": [[1.993, 2.146], [1.993, 1.939]]}, "largest_move_in_the_slab_but_for_H_ang": {"O": 0.11}, "shortest_distance_to_its_periodic_images_ang": 9.02}, "parts_of_the_energy_eV": {"straining_the_slab": 0.15, "straining_the_adsorbate": 0.19, "joining_the_two_in_those_shapes": -1.61}, "rVV10's_term_within_the_whole_eV": -0.27, "bader_charges_e": {"net_on_the_adsorbate's_atoms": 0.04, "at_its_closest_bonds_before_and_after": {"adsorbate F (which had bonds to 1 Xe)": [-0.6, -0.67], "surface Sn (which had bonds to 5 O)": [2.53, 2.62]}}, "dipole_of_the_free_adsorbate_debye": 0.0, "shift_of_the_vacuum_level_on_adsorption_eV": -0.66, "vibrations": {"about": "Harmonic and unscaled. The slab is fixed but for atoms bonded to the adsorbate (unless 6.5 or more times as heavy as their partner), so some modes are partly the slab's. The zero-point change is with all of it fixed. The adsorbed list has only modes with over 12% of their kinetic energy on the adsorbate. Modes against the surface are rough, and those under 100 cm⁻¹ aren't listed.", "free_per_cm": [549, 508, 209, 208], "adsorbed_per_cm": [572, 415, 310, 209, 205, 195, 132], "change_of_zero_point_energy_on_adsorption_eV": 0.02}, "structure": {"about": "In Å, from the slab's nearest atom, with z along the outward normal.", "cell_ang": [[11.709, 0.0, 0.0], [4.018, 10.997, 0.0], [0.0, 0.0, 34.0]], "adsorbate": ["Xe 0.31 1.73 3.48", "F -0.10 0.11 2.13", "F 0.74 3.09 4.79"], "nearest_atoms_of_the_slab": ["Sn 0.00 0.00 0.00", "O -2.05 0.10 0.09", "O 0.62 1.96 0.12", "O -0.61 -1.96 0.17", "O 2.05 -0.10 0.17", "O -1.86 2.69 1.45", "O 0.71 4.53 1.47", "O 1.93 -2.75 1.47", "Sn -0.60 3.67 0.25", "Sn -2.62 -1.85 -0.11"]}}, "orbital_levels_from_the_vacuum_eV": {"about": "A thin slab's edges differ from a thick crystal's, and may be those of either face. An empty level within 1.2 eV of the vacuum is left out.", "r²SCAN+rVV10": {"clean_slab_over_the_whole_zone": {"highest_filled": -7.83, "lowest_empty": -6.4}, "free_adsorbate": {"highest_filled": -8.55, "lowest_empty": -3.85}, "with_the_adsorbate_on_the_mesh": {"highest_filled": -7.2, "lowest_empty": -5.73, "shares_of_those_on_the_adsorbate": [0.0, 0.04]}}, "HSE06": {"clean_slab_over_the_whole_zone": {"highest_filled": -8.64, "lowest_empty": -6.22}, "free_adsorbate": {"highest_filled": -9.5, "lowest_empty": -3.48}, "with_the_adsorbate_on_the_mesh": {"highest_filled": -7.99, "lowest_empty": -5.52, "shares_of_those_on_the_adsorbate": [0.0, 0.02]}}}, "runs_below": "They are those on the slab with its adsorbate, and any that ran out of memory. The references' had like inputs, and are left out with their warnings. The first steps were stopped after six on purpose, which the DFT code can call a failure.", "run_times": ["search for poses with the learned potential PET-MAD-S 1.6.0 and D3 (147 atoms): 999 s on 16 vCPUs (Intel Xeon).", "r²SCAN+rVV10 first steps from several poses in the DFT code, 4 runs (147 atoms): 334 to 435 s each on 8 vCPUs (AMD EPYC, Intel Xeon).", "r²SCAN+rVV10 relaxation, 4 runs (147 atoms): 134 to 397 s each on 8 vCPUs (AMD EPYC, Intel Xeon).", "relaxations with a learned potential, and not DFT (147 atoms): 24 s on one shared H100.", "r²SCAN+rVV10 forces at displaced structures, for vibrations, in the DFT code (147 atoms): 1,244 s on 8 vCPUs (AMD EPYC).", "run in the DFT code that needed more memory, 4 runs: 132 to 1,382 s each on 8 vCPUs (AMD EPYC, Intel Xeon).", "r²SCAN+rVV10 single point, 2 runs (147 atoms): 134 to 261 s each on 16 vCPUs (AMD EPYC, Intel Xeon).", "rev-vdW-DF2 and RPBE single points, 2 runs (147 atoms): 57 to 136 s each on 8 vCPUs (AMD EPYC, Intel Xeon).", "HSE06 single point, 2 runs (147 atoms): 592 to 650 s each on 8 vCPUs (AMD EPYC).", "ωB97M-V single point, 2 runs (147 atoms): 840 to 1,714 s each on 16 vCPUs (AMD EPYC, Intel Xeon)."]}